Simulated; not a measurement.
{"formula": "Ag2NpO4", "space_group": "C2/m", "property": "altermagnetism and spin splitting", "method": {"name": "r²SCAN+U (U = 1 eV on Np)", "program": "dft", "known_error": "Its classing of a given order agreed with a second analysis for all 137 antiferromagnets in our tests, so it is as sure as the calculated order and structure."}, "notes": ["The values leave out spin–orbit coupling.", "The remaining notes are on the crystal's structure and ground state.", "The moments on neptunium are the spins alone, without the orbital moment, which opposes the spin and is usually as large or larger. The real moments on neptunium, and their order, may be quite different, or they may vanish.", "With spin–orbit coupling a gap in r²SCAN+U is usually too narrow, so it needn't be nearer the real one than the gap without.", "r²SCAN+U can choose the wrong magnetic order, or give one to a crystal that really has none."], "values": {"is_altermagnet": false, "largest_spin_moment_within_a_sphere_μB": 0.95}, "structure": {"cell": {"a": 12.773, "b": 3.491, "c": 5.138, "beta": 114.68}, "sites": [["Ag", "4i", 0.2993, 0, 0.2619], ["Np", "2a", 0, 0, 0], ["O", "4i", 0.1421, 0, 0.3375], ["O", "4i", 0.4433, 0, 0.1581]], "relaxed_in": "r²SCAN+U (U = 1 eV on Np)", "starting_structure": "a calculated one from the Alexandria database"}, "ground_state": {"method": "r²SCAN+U", "program": "dft", "energy_above_hull_meV_per_atom": 0, "magnetic_order": "antiferromagnetic"}, "notes_on_the_results": {"notes": ["In the calculated order, spins are opposed in all of the Np–Np pairs at 3.49 Å. The real crystal's pattern can be another.", "It isn't an altermagnet, since a translation takes one spin's atoms to the other's, which makes the two spins' bands the same at every k-point. None of the orders that were searched is one."]}}